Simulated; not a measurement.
{"formula": "SmBO3", "space_group": "P-1", "property": "band gap", "method": {"name": "HSE06, without phonons or spin–orbit coupling", "program": "our DFT code"}, "notes": ["Real 4f levels can lie within the gap, and absorb light below it.", "Coordinates of k are in the reciprocal axes of the conventional cell.", "The remaining notes are on the crystal's structure and ground state.", "A measured crystal that otherwise matches it is reported with a distortion to a lower symmetry, which the calculated one lacks.", "A real form can lie above another if it is made at high pressure or temperature. DFT can also misrank two forms, as r²SCAN puts rutile above anatase, and hcp Co above bcc.", "Sm is calculated as trivalent, with its 4f electrons held in the core, so their moment and levels are left out. Its PAW file is pslibrary's, regenerated with an added f projector that was set by agreement with VASP."], "caution": "The crystal's structure or ground state is in some doubt; see the notes after the results.", "values": {"band_gap_eV": 6.97, "gap_type": "indirect", "valence_top_at": "Γ", "conduction_bottom_at": "zone-boundary point k = (0.5, −0.5, 0)", "least_direct_gap_eV": 7.1, "least_direct_gap_at": "Γ"}, "structure": {"cell": {"a": 6.234, "b": 6.487, "c": 6.492, "alpha": 93.09, "beta": 107.9, "gamma": 107.44}, "sites": [["Sm", "2i", 0.0589, 0.3455, 0.271], ["Sm", "2i", 0.4377, 0.2178, 0.8133], ["B", "2i", 0.0228, 0.7861, 0.2405], ["B", "2i", 0.4906, 0.2712, 0.2763], ["O", "2i", 0.0305, 0.0262, 0.7706], ["O", "2i", 0.0892, 0.3636, 0.6464], ["O", "2i", 0.1499, 0.7169, 0.1281], ["O", "2i", 0.3752, 0.3845, 0.1279], ["O", "2i", 0.3781, 0.8343, 0.7971], ["O", "2i", 0.4541, 0.2662, 0.4708]], "relaxed_in": "r²SCAN", "starting_structure": "a calculated one from the Materials Project"}, "ground_state": {"method": "r²SCAN", "program": "our DFT code", "energy_above_hull_meV_per_atom": 10, "band_gap_eV": 5.81, "magnetic_order_without_4f_moments": "none"}, "notes_on_the_results": {"notes": ["The remaining notes are on the crystal's structure and ground state.", "The crystal lies 10 meV per atom above another structure of this formula, one built by analogy with a form of GdBO₃, in space group C2/c."], "on_the_method": {"known_error": "In our tests on 19 crystals other than halides to which it gave over 6 eV, HSE06 missed the measured gap, mostly an edge of absorption, by 0.65 eV on average, and was usually too narrow."}}, "run_times": {"this_property": ["Our DFT code, HSE06 single point with band energies (20 atoms, 3×3×3 k-mesh, bands at 10 k-points): 3.0 min on 16 vCPUs (AMD EPYC)."]}}